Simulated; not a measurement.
{"formula": "Ti6RhTe2", "space_group": "P-62m", "property": "electric field gradients and quadrupole couplings", "method": {"name": "r²SCAN", "program": "dft", "known_error": "In our tests on 74 crystals, 83 quadrupole couplings of various elements lay typically 10% from the measured ones, and within 25% four times in five, though small ones can be far off."}, "notes": ["The gradients are for atoms at rest. Vzz is the tensor's principal value of largest size. A coupling is the size of eQVzz/h, for the isotope's tabulated quadrupole moment Q (Stone, IAEA, INDC(NDS)-0833, 2021). A site's number counts its element's sites in the structure's order.", "Spin–orbit coupling is left out, which can move the gradients at and beside Te. In our tests it moved some heavy elements' by next to nothing, and Bi's in Bi₂Se₃ by over half."], "caution": "Some of these results are doubtful; see the notes after them.", "structure": {"cell": {"a": 7.289, "c": 3.488}, "sites": [["Ti", "3f", 0.4046, 0, 0], ["Ti", "3g", 0.7522, 0, 0.5], ["Rh", "1a", 0, 0, 0], ["Te", "2d", "1/3", "2/3", 0.5]], "relaxed_in": "r²SCAN", "starting_structure": "a calculated one from the Open Quantum Materials Database"}, "values": {"sites": {"Ti1": {"Vzz_1e21_V_per_m2": -4.53, "asymmetry": 0.76, "Vzz_axis": "at right angles to c (towards a neighbouring Rh)", "isotope": "49Ti", "quadrupole_coupling_size_MHz": 27.1, "highest_NQR_line_MHz": 5.45}, "Ti2": {"Vzz_1e21_V_per_m2": -2.29, "asymmetry": 0.99, "isotope": "49Ti", "quadrupole_coupling_size_MHz": 13.7, "highest_NQR_line_MHz": 2.62}, "Rh": {"Vzz_1e21_V_per_m2": 16.0, "asymmetry": 0.0}, "Te": {"Vzz_1e21_V_per_m2": -4.27, "asymmetry": 0.0}}}, "ground_state": {"method": "r²SCAN", "program": "dft", "energy_above_hull_meV_per_atom": 75, "magnetic_order": "none"}, "notes_on_the_results": {"notes": ["At Rh and Te, a coarser mesh of k-points may change the gradient by up to a quarter, or by 0.04 × 10²¹ V/m² where it is small.", "Where the asymmetry is near 1, Vzz's sign and axis say little."]}, "run_times": {"this_property": ["r²SCAN single point with electric field gradients (9 atoms, 2,783 k-points): 18 s on 16 vCPUs (AMD EPYC).", "r²SCAN single point with electric field gradients (9 atoms, 1,458 k-points): 37 s on 4 vCPUs (AMD EPYC).", "Together these used 7.3 vCPU-minutes."]}}